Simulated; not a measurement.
{"film": "amorphous Ga–Zn oxide (Ga:Zn = 1:2)", "defect": "an oxygen vacancy", "method": "Plane-wave PAW DFT in VASP 6.6.1, with the potentials In_d, Ga_d_GW, Zn, O and H, at 450 eV, in a periodic amorphous cell of about 72 metal atoms, made self-consistent at the one k-point (¼, ¼, ¼). Each run begins with a rough one in PBEsol, which in a charged cell gives a BRMIX warning, as it starts from neutral atoms. Every run is a single point at a structure that r²SCAN relaxed in our DFT code, in a cell that a learned potential had quenched. A defect's structure is a minimum from a search about one site. It needn't be the lowest there, nor its charge the stable one. The cell has one defect for about 100 O, and a uniform background cancels any charge. Its O are matched to the perfect film's by the least movement, which also names any vacant site, and a distance from the defect is from the nearest of that site and its H. The O K edge is the absorption of X-rays by one O's 1s electron, in the dipole approximation, as the mean of three polarisations. The cell is made self-consistent, without spin, with a whole 1s electron or half of one taken from that O and from the cell, in the meta-GGA r²SCAN or LAK. With that density held, the empty levels are found at four special k-points. A line's energy is its level, plus the cost in total energy of the whole hole in the same functional, plus one constant for each method, which puts crystalline ZnO's highest peak at 537.6 eV, the median of seven published spectra, which span 1.1 eV. Lines are Gaussians, 1 eV wide at half height, and there are no vibrations or excitations of a second electron. Everything is for 528 to 548 eV. The edge is where the cross-section first reaches 0.25 Mb, the mean energy is weighted by it, and a peak is a maximum that stands out by 3% of the highest. An initial-state shift is the depth of r²SCAN's 1s level with no hole, less the mean in the perfect cell. For that, the levels of the half of the atoms that lie furthest from the defect are aligned with the perfect cell's. The O is the hydroxyl's, or at a vacancy the one within 4 Å whose level the vacancy changes most, up or down. It's compared with the O at the same site of the perfect film. A film's spectrum would be the mean over all its O. The initial-state shifts aren't corrected for the charged defect's periodic images or background. In, Ga and Zn count as bonded to O within 2.65, 2.35 and 2.5 Å, and to H within 2.45, 2.2 and 2.25, and H to O within 1.3.", "film's_making": "The film is modelled by 7 cubic, periodic and stoichiometric cells of 156 atoms, with no surface and no hydrogen of their own. A learned potential cooled each from a melt, at 30 K/ps from 1,900 to 700 K, at no pressure. Most compositions were cooled more slowly, but those like this one then tend to crystallise. 1 more of this film's cells was dropped for beginning to crystallise. r²SCAN relaxed the cells to zero pressure, though a cube keeps a shear stress of about 1 GPa, and aged them: it put a vacancy (neutral, and +2) or a proton at each O, or a hydride beside each metal atom, relaxed, undid that and relaxed again, and kept any form that was over 0.04 eV lower with no O–O or metal–metal bond. A wider search can still find lower ones. A sputtered or ALD film isn't made so, and its structure may differ.", "known_errors": "At three sites in r²SCAN with a whole hole, a 3×3×3 mesh in place of the four k-points changed the cross-section by 1% on average, and moved the edge and peaks by at most 0.1 eV, though a faint peak can come or go. No larger cell was tried, and no second code has repeated a spectrum.", "lab_check": "Six measured peaks of crystalline β-Ga₂O₃, In₂O₃ and Mg(OH)₂ were compared with our nearest ones. On the scale that we had fixed beforehand, from the highest peaks of ZnO and MgO, r²SCAN's with a whole hole were 1.0 eV off on average, or 30% of the peaks' spacing, which misses our bar of 15%. That matched different peaks of MgO, so after seeing the spectra we set the scale here on ZnO alone. On it the miss is 0.5 eV (15%) with a whole hole in either functional, which is no fresh test. Half a hole does as well on the oxides, but gives no separate first peak in the hydroxide. The heights weren't checked, and we found no measured spectrum of a film like these or of a defect.", "series": "O K edges: oxygen vacancies in amorphous Ga–Zn oxide (Ga:Zn = 1:2)", "cell": {"name": "cell 7, site 122", "atoms_with_no_defect": "Ga24 Zn48 O84", "side_Å": 12.62, "film's_density_g/cm³": 5.14}, "charge": "+2", "metals_about_the_vacant_site_in_the_perfect_film": "GaZn2", "atoms_within_4_Å_of_the_defect_or_described_below,_by_their_numbers_in_this_cell,_xyz_in_Å": "the vacant site: 0.00 0.00 0.00; O 73: -1.67 0.57 0.84; Zn 67: -0.94 -1.19 1.39; Zn 46: -0.48 1.99 0.56; O 97: 0.89 -1.00 2.02; Ga 19: 1.53 0.27 -1.91; O 117: 0.61 -1.27 -2.08; O 118: 0.44 1.68 -1.88; Zn 34: 0.59 -2.78 -0.79; O 91: 0.63 1.99 2.16; O 152: -1.09 -2.86 0.29; Zn 60: -3.23 0.36 -0.34; Ga 10: 1.19 0.47 3.08; O 78: 3.25 0.24 -1.58; O 83: 2.57 -2.65 -0.03; O 127: -0.56 3.72 -0.29; Ga 4: -0.67 -1.50 -3.43; O 131: -1.73 0.02 -3.39; Zn 64: 2.63 -1.94 2.03; Zn 41: 1.17 3.43 -1.43; Zn 28: -2.48 -2.74 -1.24; O 136: -2.38 -1.64 2.69", "about_this_form": ["A wider search in r²SCAN has since found a lower form at this site and charge.", "The perfect film here is a lower form of the cell, to which the search for this defect led.", "The film doesn't go back once this defect is undone, so its changes include a lasting rearrangement."], "O": "atom 118", "is": "the most changed O within 4 Å", "neighbours_(and_how_many_O_each_metal_has)": "Ga at 1.78 Å (3 O), Zn at 1.94 Å (4 O), Zn at 2.05 Å (4 O)", "from_the_defect_Å": 2.56, "in_the_perfect_film": "Ga at 1.83 Å (4 O), Zn at 1.91 Å (4 O), Zn at 1.91 Å (4 O)", "moved_from_there_Å": 0.28, "initial-state_shift_in_r²SCAN_eV": 0.71, "of_which_the_change_from_the_perfect_film_eV": 1.39, "absorption_in_the_perfect_film": {"cross-section_in_Mb_at_every_0.5_eV_from_528_eV": {"r²SCAN, whole hole": "0.00 0.00 0.00 0.00 0.00 0.01 0.02 0.08 0.18 0.33 0.53 0.77 0.84 0.82 0.87 0.90 0.87 0.95 0.93 0.78 0.71 0.69 0.68 0.70 0.68 0.61 0.54 0.47 0.43 0.38 0.37 0.37 0.33 0.30 0.32 0.39 0.41 0.39 0.37 0.39 0.42", "r²SCAN, half a hole": "0.00 0.00 0.00 0.00 0.01 0.03 0.06 0.12 0.20 0.30 0.47 0.64 0.70 0.75 0.79 0.80 0.92 1.09 1.05 0.94 0.93 0.88 0.87 0.93 0.90 0.80 0.70 0.62 0.54 0.51 0.49 0.43 0.37 0.38 0.44 0.48 0.45 0.42 0.44 0.47 0.49", "LAK, whole hole": "0.00 0.00 0.00 0.00 0.00 0.01 0.04 0.10 0.22 0.38 0.58 0.76 0.77 0.76 0.85 0.89 0.89 0.96 0.88 0.73 0.68 0.66 0.66 0.67 0.62 0.57 0.51 0.44 0.41 0.37 0.37 0.36 0.31 0.29 0.33 0.38 0.40 0.37 0.37 0.40 0.42"}, "peaks_in_eV_(and_Mb)": {"r²SCAN, whole hole": "533.9 (0.85), 535.3 (0.90), 536.7 (0.97), 539.6 (0.71), 545.9 (0.41)", "r²SCAN, half a hole": "536.6 (1.10), 539.6 (0.93), 545.5 (0.48)", "LAK, whole hole": "536.5 (0.96), 545.8 (0.40)"}, "edge_eV": {"r²SCAN, whole hole": 532.25, "r²SCAN, half a hole": 532.26, "LAK, whole hole": 532.09}, "mean_energy_eV": {"r²SCAN, whole hole": 538.82, "r²SCAN, half a hole": 539.2, "LAK, whole hole": 538.75}}, "absorption_with_the_defect": {"cross-section_in_Mb_at_every_0.5_eV_from_528_eV": {"r²SCAN, whole hole": "0.00 0.00 0.00 0.00 0.00 0.01 0.09 0.25 0.37 0.70 1.08 0.94 0.72 0.77 0.84 0.82 0.73 0.63 0.63 0.63 0.56 0.54 0.61 0.63 0.64 0.64 0.55 0.44 0.39 0.38 0.39 0.40 0.41 0.42 0.41 0.38 0.36 0.37 0.37 0.34 0.34", "r²SCAN, half a hole": "0.00 0.00 0.00 0.00 0.00 0.01 0.07 0.19 0.39 0.73 1.02 0.99 0.84 0.84 0.91 0.92 0.83 0.81 0.83 0.72 0.63 0.67 0.75 0.79 0.80 0.77 0.68 0.57 0.49 0.47 0.47 0.48 0.52 0.51 0.47 0.42 0.42 0.42 0.39 0.38 0.41", "LAK, whole hole": "0.00 0.00 0.00 0.00 0.00 0.03 0.16 0.29 0.45 0.89 0.98 0.70 0.66 0.81 0.86 0.79 0.70 0.62 0.62 0.59 0.52 0.52 0.59 0.61 0.61 0.60 0.50 0.41 0.38 0.39 0.39 0.40 0.40 0.41 0.39 0.36 0.34 0.35 0.34 0.33 0.34"}, "peaks_in_eV_(and_Mb)": {"r²SCAN, whole hole": "533.1 (1.10), 535.1 (0.85), 540.2 (0.65), 544.5 (0.42)", "r²SCAN, half a hole": "533.2 (1.04), 535.3 (0.93), 540.0 (0.80), 544.2 (0.52)", "LAK, whole hole": "532.8 (1.02), 534.9 (0.87), 540.1 (0.62)"}, "edge_eV": {"r²SCAN, whole hole": 531.5, "r²SCAN, half a hole": 531.68, "LAK, whole hole": 531.31}, "mean_energy_eV": {"r²SCAN, whole hole": 538.49, "r²SCAN, half a hole": 538.69, "LAK, whole hole": 538.38}}, "change_from_the_perfect_film_eV": {"edge": {"r²SCAN, whole hole": -0.75, "r²SCAN, half a hole": -0.58, "LAK, whole hole": -0.78}, "mean energy": {"r²SCAN, whole hole": -0.33, "r²SCAN, half a hole": -0.5, "LAK, whole hole": -0.37}}, "run_times": ["r²SCAN ground state, with core levels and field gradients, in VASP, 2 runs (155 to 156 atoms): 371 to 462 s each on 16 vCPUs (AMD EPYC).", "r²SCAN single point with a core hole, and its absorption at that density, in VASP, 2 runs (155 to 156 atoms): 1,789 to 1,978 s each on 16 vCPUs (Intel Xeon).", "r²SCAN single point with half a core hole, and its absorption at that density, in VASP, 2 runs (155 to 156 atoms): 1,609 to 1,886 s each on 16 vCPUs (AMD EPYC, Intel Xeon).", "LAK single point with a core hole, and its absorption at that density, in VASP, 2 runs (155 to 156 atoms): 1,287 to 2,246 s each on 16 vCPUs (AMD EPYC).", "LAK ground state, with core levels and field gradients, in VASP, 2 runs (155 to 156 atoms): 475 to 521 s each on 16 vCPUs (AMD EPYC, Intel Xeon)."]}